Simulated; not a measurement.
{"formula": "PuNH", "space_group": "F-43m", "property": "effective masses", "method": {"name": "r²SCAN without spin–orbit coupling or phonons, as the bare bands' conductivity masses, averaged over each edge's carriers at 300 K", "program": "The DFT code and BoltzTraP2 26.3.1", "known_error": "Our tests don't cover masses that fail their checks, or that are from a gap under 0.1 eV."}, "notes": ["The calculated cell is nearly 4 copies of a smaller one. That folds the bands, so the next band can be the same one, brought from another wavevector.", "In reality an actinide's 5f bands are much changed by spin–orbit coupling and by correlation, which are left out, so the figures for any edge that is made of them are only a rough guide.", "The remaining notes are on the crystal's structure and ground state.", "A partly filled 5f shell has several states in r²SCAN, and a calculation can end in one that is up to 0.1 eV per atom above the lowest, with another gap and another ranking of the magnetic orders. In our tests, r²SCAN's volumes for metals with moments on plutonium ran from 6% too small to 10% too large.", "The ground state's moments on plutonium are the spins alone, without the orbital moments that spin–orbit coupling brings. The real moments on plutonium, and their order, may be quite different, and in many such metals they vanish.", "r²SCAN puts the filled 5f levels of plutonium too high and the empty ones too low, so the real gap may be much wider than r²SCAN's. Spin–orbit coupling, which is left out, splits the 5f bands of plutonium, and may change the band gap markedly.", "r²SCAN can choose the wrong magnetic order, or give one to a crystal that really has none."], "caution": "Some of these results are doubtful; see the notes after them.", "structure": {"cell": {"a": 5.327}, "sites": [["Pu", "4a", 0, 0, 0], ["N", "4c", 0.25, 0.25, 0.25], ["H", "4d", 0.75, 0.75, 0.75]], "relaxed_in": "r²SCAN", "starting_structure": "a calculated one from the Alexandria database"}, "values": {"electron_mass_mₑ": null, "hole_mass_mₑ": null}, "ground_state": {"method": "r²SCAN", "program": "dft", "energy_above_hull_meV_per_atom": 0, "magnetic_order": "ferromagnetic", "kind_of_order_is_decided_in_this_method": false}, "notes_on_the_results": {"notes": ["Carrier masses, by BoltzTraP2 on the DFT code's bands in r²SCAN without spin–orbit coupling, whose gap is 0.06 eV. They are averaged over the carriers in all of a band edge's valleys at 300 K, with one relaxation time, and over magnetic domains. The figures in these notes are only a guide, and aren't given as values.", "Electrons: 2.25 mₑ in all directions. Their density-of-states mass, that of one band with both spins which would hold as many carriers as all their valleys do, is 1.47 mₑ. At the edge's own wavevector, the next band of its spin lies 0.29 eV higher. Among the states within 0.1 eV of the edge, that vertical distance falls to zero. The other spin's edge lies about 1.24 eV higher.", "Holes: 0.74 mₑ in all directions. Their density-of-states mass, that of one band with both spins which would hold as many carriers as all their valleys do, is 0.48 mₑ. At the edge's own wavevector, the next band of its spin lies 0.15 eV lower. Among the states within 0.1 eV of the edge, that vertical distance falls to about 0.07 eV. The other spin's edge lies about 1.41 eV lower.", "With a gap under 0.1 eV the masses are unsure, since a slight error in the levels could close it, or change a light mass greatly.", "The remaining notes are on the crystal's structure and ground state.", "The magnetic order is undecided, since an order that lay near or below parallel spins in rougher runs has no final run on this structure.", "The gap depends on the magnetic order: on the k-points of the final runs in r²SCAN, an order with opposed spins at +19.7 meV per Pu has a gap of about 0.7 eV, where the given order has none.", "A distortion to a lower symmetry shifts atoms by up to 0.01 Å, which is averaged out in the structure that is given."]}, "run_times": {"this_property": ["r²SCAN single point with band energies, 6 runs (12 atoms, 588 k-points, spin-polarised): from 38 s (bands at 45 k-points) to 2.2 min (bands at 320 k-points) on 16 vCPUs, summing to 7.5 min.", "BoltzTraP2, band interpolation and Boltzmann transport (12 atoms, 12 bands, 303 irreducible k-points): 17 s on 4 vCPUs (AMD EPYC).", "Together these used 2.0 vCPU-hours."]}}